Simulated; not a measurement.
{"step": "cyclo[C(CH2O)CHCHCHCH]* + O* → cyclo[C(CHO)CHCHCHCH]* + OH*", "face": "Pt(111)", "about": "Part of a network of reactions for the thermal atomic layer deposition of Pt on itself. The slab was cut from the crystal at rev-vdW-DF2's lattice (a = 3.954 Å), and is 6.8 Å thick, with its lowest 50% of atoms held. In rev-vdW-DF2's tests of this slab with Cl, CO and an adatom, a finer k-mesh than the energies' moved an energy of adsorption by up to 0.02 eV (1.5%), a wider cell (where the site was the same) by 0.03 eV (1.7%), and more held layers by 0.04 eV (2.7%), where the percentages are of those energies' mean size.", "method": "Plane-wave PAW DFT in our DFT code. rev-vdW-DF2 made the structures and vibrations, from starts that learned potentials proposed, and r²SCAN+rVV10, optB88-vdW and RPBE are single points on those structures. optB88-vdW is close kin to rev-vdW-DF2, so their agreement shows little, and RPBE has no dispersion, so it binds large fragments too weakly. A star marks what is adsorbed. Each fragment is alone in its cell on a clean face, where a film that grows is crowded and rough. Energies are electronic, with no zero-point energy unless they say so. The slab is Pt76, with its lowest 38 atoms held, in a cell of 1.29 nm² by 25 Å, with a dipole correction. Its k-mesh is 2×2 shifted for structures and 3×3 shifted for energies, which are extrapolated from a Gaussian smearing of 0.2 eV. Each energy had a search for lower electronic states. rev-vdW-DF2's also tested for a magnet, and the other methods have spin only where it found one. Wavenumbers are with the slab held still, so by the reduced mass the stretch of a bond to one of its atoms is too low, by up to about half where that atom is much the lighter. Reactants and products are each at their lowest found, and apart, from runs that aren't among those timed here. Atoms count as bonded within 1.22 times the sum of their covalent radii plus 0.1 Å, and hollows of different stacking aren't told apart.", "search": "The learned potential PET-MAD began 18 scans and 40 guesses with the bonds half made, and refined the lowest, which it also tried at 24 other places. Another learned potential climbed from 32 copies of the lowest tops. DFT tried 4 of the lowest paths, and a lower one may exist. Moves between sites and conformers are taken to be faster than the step. One calculator jumped between all these structures, which is the likely cause of any warning on its trajectory's energy.", "known_errors": ["Against 15 barriers of small molecules on Ru, Rh, Ir and NiAl, derived from measurements (three are those of functionals that match molecular beams, one of them RPBE), the mean absolute error was 0.41 eV (46% of the mean size) in rev-vdW-DF2, 0.50 (55%) in r²SCAN+rVV10, 0.35 (39%) in optB88-vdW and 0.16 (18%) in RPBE. On average rev-vdW-DF2 put the 7 from the gas 0.56 eV (77%) too low, the 5 splittings on the surface 0.29 eV (31%) too low and the 3 recombinations 0.28 eV (22%) too high. In rev-vdW-DF2, 29 differences between them of over 0.2 eV (0.87 on average) were 58% off, and 86% had the right sign. So rev-vdW-DF2 missed our pass mark (0.2 eV and 25%, with differences under 50% off and 85% right in sign). RPBE met it. Trends between faces are barely tested. No measured case had a halogen, a precursor or a large ligand, or was on Mo or a silicide.", "A random 162 steps were searched again on PET-MAD alone, about three times as hard and from another seed. In rev-vdW-DF2 its top was over 0.1 eV lower (about 14% of a typical barrier) in 24, and that much higher in 11. Only 10 of the lower ones were converged saddles that lead to the products, and those were at most 0.5 eV lower.", "As a test of the program alone, VASP made r²SCAN+rVV10 single points on the same structures for 1099 steps of smaller fragments without spin. Its barriers differed from our DFT code's by a mean 0.004 eV (0.6% of their mean size), and by at most 0.03."], "outcome": "The top is a saddle that was converged on DFT's forces, with a negative curvature along its mode. DFT relaxations from its two sides gave the structures before and after it. Those could stop at 0.05 eV/Å, so either may be a shelf and no true minimum.", "top_above_the_reactants_eV": {"rev-vdW-DF2": 1.18, "r²SCAN+rVV10": 1.38, "optB88-vdW": 1.2, "RPBE": 1.19, "range": "0.20 eV, 16% of their mean size (0.20 eV without RPBE)"}, "reaction_energy_eV": {"rev-vdW-DF2": -0.46, "r²SCAN+rVV10": -0.45, "optB88-vdW": -0.42, "RPBE": -0.44, "range": "0.04 eV, 9% of their mean size (0.04 eV without RPBE)", "signs": "agree"}, "rates": {"about": "By transition-state theory, at kT/h over the highest in free energy of the top and the two sides, with no tunnelling, diffusion or count of equivalent paths. Where two fragments meet, a constant is per site, and is to be multiplied by both coverages. The adsorbate's atoms vibrate harmonically on a rigid slab, with imaginary modes and those under 50 cm⁻¹ raised to that, which understates the entropy of what is loosely bound.", "°C": [200, 300, 400], "forward": {"rev-vdW-DF2_zero_point_change_to_the_top_eV": -0.16, "rev-vdW-DF2_prefactor_over_the_top_at_300_°C_per_s": "8.1e+12", "log10_rate_constant_per_s": {"rev-vdW-DF2": [2.0, 4.0, 5.4], "r²SCAN+rVV10": [-0.2, 2.2, 3.8], "optB88-vdW": [1.7, 3.7, 5.1], "RPBE": [1.9, 3.8, 5.2], "range": [2.2, 1.8, 1.6], "range_without_RPBE": [2.2, 1.8, 1.6]}}, "backward": {"rev-vdW-DF2_zero_point_change_to_the_top_eV": -0.12, "rev-vdW-DF2_prefactor_over_the_top_at_300_°C_per_s": "3.6e+12", "log10_rate_constant_per_s": {"rev-vdW-DF2": [-3.6, -0.8, 1.2], "r²SCAN+rVV10": [-5.7, -2.5, -0.2], "optB88-vdW": [-3.5, -0.7, 1.3], "RPBE": [-3.5, -0.7, 1.3], "range": [2.2, 1.8, 1.5], "range_without_RPBE": [2.2, 1.8, 1.5]}}}, "in_rev-vdW-DF2": {"apart": {"cyclo[C(CH2O)CHCHCHCH]*": "O to 1 Pt; C to 1 Pt (×5)", "O*": "O to 3 Pt", "OH*": "O to 2 Pt", "cyclo[C(CHO)CHCHCHCH]*": "O to 1 Pt; C to 1 Pt (×6)"}, "along_the_path": {"before": {"eV_against_the_top_on_the_structures_mesh": -0.52, "parting_C2–H4_Å": 1.11, "forming_H4–O14_Å": 2.27, "bonded": "O to 1 Pt; C to 1 Pt (×5); O to 3 Pt"}, "top": {"eV_against_the_top_on_the_structures_mesh": 0.0, "parting_C2–H4_Å": 1.29, "forming_H4–O14_Å": 1.3, "bonded": "O to 1 Pt; C to 1 Pt (×5); O to 2 Pt"}, "after": {"eV_against_the_top_on_the_structures_mesh": -1.12, "parting_C2–H4_Å": 2.29, "forming_H4–O14_Å": 0.98, "bonded": "C to 1 Pt (×5); O to 2 Pt"}}, "at_the_top": {"bonds_to_the_slab_Å": {"O1–Pt(s)": [2.08], "C5–Pt(s)": [2.2], "C6–Pt(s)": [2.17], "C8–Pt(s)": [2.11], "C10–Pt(s)": [2.19], "C12–Pt(s)": [2.21], "O14–Pt(s)": [2.04, 2.07]}, "own_bonds_Å": {"O1–C2": 1.34, "C2–H4": 1.29, "C2–C5": 1.51, "C5–C6": 1.45, "C6–C8": 1.49, "C8–C10": 1.49, "C5–C12": 1.49, "C10–C12": 1.44}, "bader_charge_e": -0.7, "bader_charges_e": {"O1": -0.92, "C2": 0.53, "C5": -0.06, "C6": -0.06, "C8": -0.04, "C10": -0.05, "C12": -0.06, "O14": -0.75}, "work_function_eV": {"clean": 5.95, "with_it": 4.94}, "d_band_centre_of_the_bonded_atoms_when_clean_eV": -2.18, "largest_move_of_a_slab_atom_Å": 0.23, "wavenumbers_cm-1": "1172i 126 153 163 237 290 307 331 359 387 397 426 446 560 615 685 691 761 818 833 850 892 915 917 957 986 1033 1085 1141 1171 1235 1244 1250 1284 1308 1319 1354 2885 3024 3080 3089 3101", "structure_Å": "O1 0.00 0.00 2.08; C2 1.19 -0.32 2.61; H3 1.15 -0.40 3.72; H4 1.35 -1.54 2.26; C5 2.42 0.42 2.12; C6 2.57 1.86 2.08; H7 1.81 2.55 2.45; C8 4.02 2.21 2.08; H9 4.35 3.04 2.73; C10 4.74 0.91 2.19; H11 5.74 0.84 2.62; C12 3.79 -0.16 2.18; H13 3.97 -1.16 2.59; O14 1.52 -2.60 1.52; Pt(s) -0.18 -0.46 0.06; Pt(s) 2.13 1.18 0.07; Pt(s) 4.42 2.86 0.11; Pt(s) 4.75 0.01 0.20; Pt(s) 0.24 -3.34 0.11; Pt(s) 2.58 -1.79 -0.06"}}, "run_times": ["a search for a fragment's poses with the learned potential PET-MAD (89 atoms): 813 s on 16 vCPUs (Intel Xeon).", "a search for a step's saddles with the learned potential PET-MAD (90 atoms): 2,059 s on 16 vCPUs (Intel Xeon).", "rev-vdW-DF2 search for a saddle and its ends in our DFT code, with the learned potential PET-MAD choosing the steps, 2 runs (90 atoms): 779 to 1,357 s each on 16 vCPUs (AMD EPYC).", "rev-vdW-DF2 relaxation of a slab in our DFT code (76 atoms): 85 s on 16 vCPUs (Intel Xeon).", "rev-vdW-DF2 single point on a slab in our DFT code, with a search for lower electronic states, 3 runs (76 to 90 atoms): 26 to 1,898 s each on 16 vCPUs (AMD EPYC, Intel Xeon).", "r²SCAN+rVV10 single point on a slab in our DFT code, with a search for lower electronic states, 2 runs (76 to 90 atoms): 201 to 279 s each on 16 vCPUs (AMD EPYC).", "optB88-vdW single point on a slab in our DFT code, with a search for lower electronic states, 2 runs (76 to 90 atoms): 106 to 177 s each on 16 vCPUs (AMD EPYC, Intel Xeon).", "RPBE single point on a slab in our DFT code, with a search for lower electronic states, 2 runs (76 to 90 atoms): 75 to 88 s each on 16 vCPUs (AMD EPYC, Intel Xeon).", "searches for saddles and their ends with a learned potential, and not DFT (90 atoms): 13 s on one shared H100.", "rev-vdW-DF2 force constants of an adsorbate by finite differences in our DFT code, 3 runs (90 atoms): 582 to 1,381 s each on 16 vCPUs (AMD EPYC, Intel Xeon)."]}